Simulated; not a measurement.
{"material": "amorphous Al₂O₃", "defect": "interstitial O", "method": "These results are calculated by density functional theory, in the hybrid HSE06 unless a key names another functional. The film is modelled by 6 periodic cells, with no surface, which were chosen from 8 for a low energy and a wide gap. First the learned potential PET-MAD-S 1.6 quenched them from the melt at about 60 K/ps, with springs to keep hot anions from pairing. r²SCAN then aged each by keeping whichever of over 100 local disturbances lowered it, and r²SCAN+rVV10 relaxed it to zero stress. Plain r²SCAN then relaxed its atoms once more. Each site is a random hollow of a cell. The film only relaxes about the defect, and isn't melted or annealed with it. The search can move the defect by a bond or more, and to another place at each charge. Our plane-wave PAW DFT code relaxed each charge at fixed volume and spin, first in r²SCAN (500 eV) from distorted starts and from the neighbouring charges' structures, and then in HSE06 (450 eV) from the best of those, at the k-point (¼, ¼, ¼), with Γ too for the band edges. Spin–orbit coupling and zero-point motion are left out. Charged cells have Kumagai and Oba's correction, and vertical levels that of Gake et al., both in our own code, with the film's dielectric constants from perturbation theory in r²SCAN, at Γ in one to three of its cells.", "known_error": "In our tests, mostly on vacancies, H and main-group guests in oxides and nitrides, a site's thermodynamic level in HSE06 moved by 0.05 eV in VASP at the same structures (root mean square), by 0.2 in a cell four times as large, and by 0.2 with 60% more starts, which moved a mean of six sites by 0.1. Most hardly moved, and a few by 1 eV or more. Those starts moved HSE06's vertical levels by 0.4 eV, and formation energies in both HSE06 and r²SCAN by 0.2, apart from two sites in Si₃N₄. Where we compared them, HSE06's gaps of such cells lay from about 1.5 eV under measured ones (SiO₂ and AlN) to about 1 over (Nb₂O₅), so whether a level near an edge is in a real film's gap isn't settled.", "check_against_measurements": "In HSE06, eleven vertical levels in amorphous oxides were 0.9 eV from measured absorption, photoemission and detrapping energies (root mean square), which misses our bar of 0.6, though an absorption also has the attraction that these leave out. The error in a change was 1.2 eV, against 2.1 for predicting none. HSE06's thermodynamic levels in two silicate glasses failed against redox potentials in melts: under 80% of pairs were in order, and changes were worse than predicting none. A melt compensates each charge and these cells don't, and the errors follow the defect's charge, by about 1 eV for each unit.", "definitions": "A level is the Fermi level at which two relaxed charges are equal in energy, whatever barrier lies between them. A vertical level keeps the atoms of its first charge, and has no attraction between electron and hole. Each method's edges are its own highest filled and lowest empty levels of the same cell with nothing added. They can be tail states, and they and the film's own traps can lie on the miscoordinated atoms that a fast quench leaves. U is the level at which a charge gains an electron less that at which it loses one. It is given only at sites where every carrier is on or beside the defect, so its mean needn't be the difference of the mean levels. A carrier counts as spread if under about half of it lies in a sphere of 15 atoms' volume. So small a cell can't hold a shallow, hydrogen-like state. A state with no unpaired electron is spin-restricted. Each method has its own state of each charge, which is the lowest that it found, except that one with a spread carrier has to be 0.7 eV lower to count, and one with a carrier trapped elsewhere 0.5 eV. Charges that weren't tried can be lower, as the film itself can trap further carriers. A bond is any contact within 0.45 Å of the covalent radii's sum that no third atom bridges at over 80°. Formation energies have the Fermi level at the method's own valence edge, and exchange atoms with O₂ molecules. They leave out what the glass itself gained, where undoing the defect shows a gain. An atom's spin or share is that in its Voronoi cell.", "charges_tried": ["+1", "0", "−1", "−2"], "site": "1 of 6", "place_angstrom": [4.16, 9.45, 9.52], "the_host_cells_atoms_by_number_of_bonds_in_r2scan": {"Al": {"4": 16, "5": 25, "6": 3}, "O": {"3": 57, "4": 9}}, "structure_before_relaxing_made_from_the_r2scan_host": {"lattice_angstrom": [[10.449, 0.259, -0.019], [0.262, 10.756, 0.165], [-0.018, 0.166, 10.526]], "positions_angstrom": {"Al1": [6.58, 10.98, 6.12], "Al2": [1.52, 3.31, 2.31], "Al3": [10.37, 10.93, 10.51], "Al4": [8.77, 9.14, 6.63], "Al5": [0.96, 8.06, 4.69], "Al6": [7.98, 6.15, 5.68], "Al7": [7.41, 5.79, 0.95], "Al8": [1.61, 1.05, 4.25], "Al9": [8.69, 9.91, 3.99], "Al10": [6.87, 8.11, 9.58], "Al11": [3.22, 6.97, 6.41], "Al12": [0.59, 3.12, 9.96], "Al13": [7.49, 10.69, 8.89], "Al14": [1.97, 8.17, 0.34], "Al15": [7.81, 3.78, 6.49], "Al16": [9.69, 1.61, 2.25], "Al17": [3.84, 7.44, 8.91], "Al18": [6.01, 8.2, 6.85], "Al19": [8.77, 5.45, 8.91], "Al20": [4.64, 2.1, 4.0], "Al21": [2.36, 0.94, 8.54], "Al22": [9.95, 7.95, 9.27], "Al23": [9.3, 7.01, 3.03], "Al24": [0.28, 5.63, 0.72], "Al25": [6.92, 1.86, 1.5], "Al26": [3.53, 3.02, 10.41], "Al27": [8.29, 2.46, 8.82], "Al28": [2.07, 0.73, 1.0], "Al29": [0.48, 2.52, 6.94], "Al30": [1.43, 8.69, 7.69], "Al31": [2.34, 6.33, 3.1], "Al32": [4.79, 7.46, 1.51], "Al33": [3.37, 9.71, 3.6], "Al34": [5.03, 2.28, 7.23], "Al35": [3.55, 10.23, 6.75], "Al36": [7.92, 4.07, 3.42], "Al37": [2.69, 4.0, 5.0], "Al38": [4.94, 5.2, 5.42], "Al39": [5.03, 4.35, 2.28], "Al40": [3.0, 4.25, 7.91], "Al41": [9.11, 1.53, 5.36], "Al42": [6.05, 3.78, 9.64], "Al43": [5.94, 10.16, 3.1], "Al44": [8.3, 9.64, 1.15], "O45": [1.94, 4.58, 3.37], "O46": [7.37, 9.26, 7.85], "O47": [2.87, 2.28, 4.47], "O48": [5.61, 1.81, 5.51], "O49": [8.24, 3.07, 4.85], "O50": [7.26, 5.09, 9.97], "O51": [0.45, 1.38, 5.6], "O52": [5.01, 6.96, 5.99], "O53": [10.07, 8.86, 7.75], "O54": [2.48, 8.13, 3.67], "O55": [6.75, 4.95, 2.36], "O56": [8.8, 0.74, 9.12], "O57": [8.7, 5.3, 7.07], "O58": [3.09, 5.77, 5.11], "O59": [8.58, 5.74, 4.06], "O60": [0.42, 1.44, 0.49], "O61": [3.13, 1.2, 10.1], "O62": [4.38, 0.35, 3.52], "O63": [6.9, 3.4, 7.97], "O64": [2.2, 10.81, 2.81], "O65": [1.96, 10.34, 7.85], "O66": [0.55, 2.14, 3.14], "O67": [9.4, 3.76, 9.33], "O68": [7.03, 10.84, 1.94], "O69": [7.63, 7.79, 6.01], "O70": [8.44, 10.92, 6.26], "O71": [6.68, 4.94, 5.61], "O72": [0.93, 1.95, 8.52], "O73": [2.21, 3.86, 9.5], "O74": [0.57, 3.97, 1.0], "O75": [9.1, 6.2, 1.45], "O76": [1.55, 7.63, 6.25], "O77": [3.39, 8.48, 7.52], "O78": [3.28, 6.01, 8.01], "O79": [5.64, 2.51, 2.51], "O80": [9.16, 0.23, 1.28], "O81": [1.66, 3.81, 6.61], "O82": [7.11, 9.7, 10.31], "O83": [8.29, 7.22, 9.16], "O84": [4.59, 4.06, 4.02], "O85": [6.38, 7.2, 0.72], "O86": [4.09, 6.06, 2.31], "O87": [1.51, 6.75, 1.33], "O88": [4.86, 3.98, 0.5], "O89": [5.26, 9.76, 6.36], "O90": [4.51, 3.19, 8.81], "O91": [9.11, 2.58, 7.05], "O92": [0.46, 6.75, 3.66], "O93": [5.56, 7.6, 8.55], "O94": [9.7, 9.16, 10.57], "O95": [8.35, 2.8, 2.16], "O96": [4.81, 8.87, 2.59], "O97": [3.57, 1.15, 7.28], "O98": [8.56, 8.64, 2.68], "O99": [4.19, 3.9, 6.51], "O100": [6.98, 2.36, 10.28], "O101": [3.71, 7.99, 10.61], "O102": [1.62, 10.07, 10.91], "O103": [6.21, 0.95, 7.76], "O104": [2.65, 10.26, 5.2], "O105": [9.19, 0.72, 3.74], "O106": [2.79, 2.45, 1.48], "O107": [7.01, 10.05, 4.48], "O108": [9.82, 9.03, 5.05], "O109": [10.35, 6.18, 9.54], "O110": [1.44, 7.9, 9.27], "O111": [4.16, 9.45, 9.52]}}, "gap_in_hse06_ev": 5.67, "gap_in_r2scan_ev": 4.57, "levels": [{"charges": "+1/0", "above_valence_edge_in_hse06_ev": 1.32, "below_conduction_edge_in_hse06_ev": 4.35, "above_valence_edge_in_r2scan_ev": 0.36}, {"charges": "0/−1", "above_valence_edge_in_hse06_ev": 2.07, "below_conduction_edge_in_hse06_ev": 3.6, "above_valence_edge_in_r2scan_ev": 1.04}, {"charges": "−1/−2", "above_valence_edge_in_hse06_ev": 1.93, "below_conduction_edge_in_hse06_ev": 3.74, "above_valence_edge_in_r2scan_ev": 1.26}, {"charges": "0/−2", "above_valence_edge_in_hse06_ev": 2.0, "below_conduction_edge_in_hse06_ev": 3.67, "above_valence_edge_in_r2scan_ev": 1.15}], "vertical_levels": [{"from_charge": "+1", "to_charge": "0", "above_valence_edge_in_hse06_ev": 4.17, "below_conduction_edge_in_hse06_ev": 1.5}, {"from_charge": "−1", "to_charge": "−2", "above_valence_edge_in_hse06_ev": 4.32, "below_conduction_edge_in_hse06_ev": 1.35}, {"from_charge": "−2", "to_charge": "−1", "above_valence_edge_in_hse06_ev": 0.36, "below_conduction_edge_in_hse06_ev": 5.31}], "u_by_charge_in_hse06_ev": {"0": 0.75, "−1": -0.14}, "states_in_hse06": [{"charge": "+1", "unpaired_electrons": 1, "carriers": "on or beside the defect", "lowest_of_the_charges_tried_at_fermi_levels": "below 1.32 eV", "formation_energy_in_hse06_ev": 0.08, "formation_energy_in_r2scan_ev": 0.8, "correction_included_in_hse06_ev": 0.28, "bonds_of_the_added_O": "O at 1.32 Å", "O_atoms_that_moved_over_1.2_angstrom_and_may_have_moved_the_defect": 1, "new_bonds_between_anions": ["O103–O111 at 1.32 Å"], "atoms_with_most_spin": [{"atom": "O111", "spin": 0.68}, {"atom": "O103", "spin": 0.29, "from_the_added_atom_angstrom": 1.3, "bonds": "O at 1.32, Al at 1.86, Al at 2.19 Å"}], "unpaired_electrons_tried_in_either_method": [1, 3], "starts": {"HSE06": 1, "r²SCAN": 31}, "largest_force_ev_per_angstrom": 0.053, "relaxed_positions_of_atoms_that_moved_over_0.15_angstrom": {"Al1": [6.51, 10.89, 5.68], "Al13": [7.58, 10.56, 9.01], "Al34": [4.95, 2.41, 7.2], "Al43": [5.95, 10.14, 2.93], "Al44": [8.44, 9.57, 1.16], "O62": [4.51, 0.32, 3.62], "O63": [6.81, 3.12, 7.88], "O70": [8.25, 10.96, 6.27], "O80": [9.28, 0.15, 1.36], "O82": [7.25, 9.55, 10.4], "O97": [3.53, 1.27, 7.2], "O103": [5.8, 0.77, 8.37], "O107": [7.05, 9.92, 4.29], "O111": [5.23, 10.59, 8.93]}}, {"charge": "0", "unpaired_electrons": 0, "carriers": "on or beside the defect", "lowest_of_the_charges_tried_at_fermi_levels": "above 1.32 eV and below 2.00 eV", "formation_energy_in_hse06_ev": 1.4, "formation_energy_in_r2scan_ev": 1.16, "bonds_of_the_added_O": "O at 1.49, Al at 1.81, Al at 2.01, Al at 2.08 Å", "O_atoms_that_moved_over_1.2_angstrom_and_may_have_moved_the_defect": 1, "new_bonds_between_anions": ["O65–O111 at 1.49 Å"], "other_minima": [{"uncorrected_energy_over_this_in_hse06_ev": 0.25, "unpaired_electrons": 0}], "unpaired_electrons_tried_in_either_method": [0, 2], "starts": {"HSE06": 3, "r²SCAN": 32}, "largest_force_ev_per_angstrom": 0.032, "relaxed_positions_of_atoms_that_moved_over_0.15_angstrom": {"Al3": [10.47, 10.9, 10.39], "Al10": [6.73, 8.09, 9.66], "Al17": [3.64, 7.58, 8.95], "Al22": [9.77, 7.92, 9.27], "Al35": [3.66, 10.23, 6.61], "O51": [0.44, 1.53, 5.49], "O53": [10.04, 8.7, 7.75], "O60": [0.49, 1.43, 0.35], "O65": [1.31, 10.5, 7.46], "O72": [1.02, 2.15, 8.4], "O77": [3.27, 8.73, 7.55], "O81": [1.64, 3.94, 6.53], "O83": [8.14, 7.2, 9.18], "O93": [5.42, 7.76, 8.58], "O97": [3.49, 1.01, 7.32], "O102": [1.62, 9.98, 11.2], "O110": [1.66, 7.81, 9.25], "O111": [1.36, 10.35, 8.94]}}, {"charge": "−1", "unpaired_electrons": 1, "carriers": "on or beside the defect", "formation_energy_in_hse06_ev": 3.48, "formation_energy_in_r2scan_ev": 2.2, "correction_included_in_hse06_ev": 0.12, "bonds_of_the_added_O": "Al at 1.78, Al at 1.94, Al at 2.00, Al at 2.02 Å", "O_atoms_that_moved_over_1.2_angstrom_and_may_have_moved_the_defect": 2, "atoms_with_most_spin": [{"atom": "O64", "spin": 0.57, "from_the_added_atom_angstrom": 3.3, "bonds": "Al at 1.83, Al at 1.93, Al at 2.07 Å"}, {"atom": "O66", "spin": 0.33, "from_the_added_atom_angstrom": 4.8, "bonds": "Al at 1.75, Al at 1.80, Al at 2.03 Å"}, {"atom": "O102", "spin": 0.12, "from_the_added_atom_angstrom": 2.4, "bonds": "Al at 1.81, Al at 1.87, Al at 1.88 Å"}], "unpaired_electrons_tried_in_either_method": [1], "starts": {"HSE06": 2, "r²SCAN": 35}, "largest_force_ev_per_angstrom": 0.038, "relaxed_positions_of_atoms_that_moved_over_0.15_angstrom": {"Al3": [10.27, 11.06, 10.4], "Al14": [2.1, 8.47, 0.42], "Al21": [2.18, 0.69, 8.67], "Al33": [3.39, 9.53, 3.41], "Al34": [4.87, 2.17, 7.21], "O48": [5.47, 1.7, 5.46], "O54": [2.53, 7.99, 3.83], "O62": [4.25, 0.32, 3.27], "O64": [1.45, 11.21, 2.83], "O65": [1.86, 10.31, 7.59], "O66": [0.48, 2.36, 3.23], "O80": [9.08, 0.34, 1.2], "O87": [1.55, 6.9, 1.34], "O96": [4.99, 8.69, 2.74], "O97": [3.46, 1.05, 7.35], "O102": [2.7, 9.82, 12.26], "O104": [2.67, 10.26, 5.01], "O111": [1.53, 10.36, 10.24]}}, {"charge": "−2", "unpaired_electrons": 0, "lowest_of_the_charges_tried_at_fermi_levels": "above 2.00 eV", "formation_energy_in_hse06_ev": 5.41, "formation_energy_in_r2scan_ev": 3.46, "correction_included_in_hse06_ev": 0.54, "bonds_of_the_added_O": "Al at 1.77, Al at 1.84, Al at 1.98, Al at 2.14 Å", "O_atoms_that_moved_over_1.2_angstrom_and_may_have_moved_the_defect": 2, "other_minima": [{"uncorrected_energy_over_this_in_hse06_ev": 0.11, "unpaired_electrons": 0}], "unpaired_electrons_tried_in_either_method": [0], "starts": {"HSE06": 3, "r²SCAN": 15}, "largest_force_ev_per_angstrom": 0.01, "relaxed_positions_of_atoms_that_moved_over_0.15_angstrom": {"Al3": [10.24, 10.99, 10.37], "Al14": [2.18, 8.23, 0.37], "Al17": [3.97, 7.32, 8.85], "Al21": [2.21, 0.7, 8.75], "Al28": [2.01, 0.28, 0.96], "Al33": [3.2, 9.67, 3.33], "Al34": [4.88, 2.17, 7.21], "Al39": [4.82, 4.22, 2.2], "O45": [1.85, 4.68, 3.5], "O48": [5.44, 1.68, 5.46], "O58": [3.15, 5.69, 5.23], "O60": [0.49, 1.5, 0.63], "O61": [3.06, 1.31, 10.31], "O62": [4.25, 0.32, 3.22], "O64": [1.85, 10.93, 2.86], "O65": [1.91, 10.3, 7.66], "O66": [0.53, 2.33, 3.2], "O80": [9.08, 0.36, 1.17], "O88": [5.0, 4.05, 0.38], "O96": [5.07, 8.62, 2.75], "O97": [3.5, 1.03, 7.47], "O101": [3.83, 7.74, 10.52], "O102": [2.93, 9.54, 12.02], "O106": [3.18, 3.1, 1.7], "O111": [1.5, 10.32, 10.22]}}]}